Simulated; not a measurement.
{"formula": "ZnTe", "space_group": "F-43m", "property": "orbital make-up of the electronic states", "method": {"name": "r²SCAN+rVV10, with Löwdin's projections of the states", "program": "our DFT code", "known_error": "In our tests on 61 crystals, our DFT code and VASP agreed within 0.05 eV on a centre and 1 point on a share nine times in ten, but another choice of orbitals often changes a share by 10 to 60% of itself, and typically moves a centre by 0.1 eV, or by 0.3 for an early metal's d and 0.7 for a metal's p."}, "notes": ["Our DFT code projects the states on free atoms' orbitals, made orthogonal by Löwdin's method, and our own script averages over energy, so counts and shares are approximate.", "A shell's centre is the mean energy of the middle 80% of its filled states, over all its element's atoms, and its marks are the means around their 10% and 90% points. Its count includes its share of the bonds, so a formally empty shell has one too.", "In our tests against measurement (in arXiv:1505.05245 and arXiv:2007.11150), r²SCAN put the d states of Zn and Cd 1.6 to 3.2 eV too high.", "Energies are from the valence-band top, and states are counted down to −17 eV. A shell may have gaps between its marks, so its centre is a mean and needn't be a level. Weight in a distant band can pull a mark far out, and the centre too.", "The shares of the highest filled and the lowest empty state are means over any states that are degenerate with them. Those within 0.3 eV can differ, since a flatter band nearby can outweigh that state.", "These states are calculated without spin–orbit coupling, which would split Te 5p.", "The remaining notes are on the crystal's structure and ground state.", "The gap in r²SCAN+rVV10 is typically 20 to 30% too narrow, by our tests.", "With spin–orbit coupling a gap in r²SCAN+rVV10 is usually too narrow, so it needn't be nearer the real one than the gap without."], "caution": "Some of these results are doubtful; see the notes after them.", "structure": {"cell": {"a": 6.082}, "sites": [["Zn", "4a", 0, 0, 0], ["Te", "4c", 0.25, 0.25, 0.25]], "relaxed_in": "r²SCAN+rVV10", "starting_structure": "a measured one from the Crystallography Open Database"}, "values": {"filled_shells": {"Zn 3d": {"electrons_per_atom": 10.0, "centre_eV": -6.93, "lower_mark_eV": -7.1, "upper_mark_eV": -6.7}, "Te 5s": {"electrons_per_atom": 1.9, "centre_eV": -11.21, "lower_mark_eV": -11.7, "upper_mark_eV": -7.9}, "Te 5p": {"electrons_per_atom": 5.1, "centre_eV": -2.49, "lower_mark_eV": -5.3, "upper_mark_eV": -0.9}}, "shares_within_0.3_eV_of_the_valence_band_top_percent": {"Te 5p": 92, "Zn 3d": 4, "the rest": 4}, "shares_within_0.3_eV_of_the_conduction_band_bottom_percent": {"Te 5s": 29, "Te 5p": 8, "the rest": 62}, "shares_of_the_highest_filled_state_percent": {"Te 5p": 93, "Zn 3d": 5, "the rest": 3}, "shares_of_the_lowest_empty_state_percent": {"Te 5s": 33, "the rest": 67}}, "ground_state": {"method": "r²SCAN+rVV10", "program": "our DFT code", "energy_above_hull_meV_per_atom": 0, "magnetic_order": "none"}, "notes_on_the_results": {"notes": ["At the conduction-band bottom the band is so light that few k-points lie near it, so the shares within 0.3 eV of it may be off by 10 points.", "The rest of the states lies in shells that aren't named, such as most elements' outer s, or in no orbital, as between the atoms. At the conduction-band bottom it is so large that the named shells are a poor description. Most metals' empty p shells aren't projected on, so their neighbours' counts and shares take in part of that weight."]}, "run_times": {"this_property": ["Our DFT code, r²SCAN+rVV10 single point with density of states (2 atoms, 7×7×7 k-mesh, 16×16×16 k-mesh for the density of states): 5 s on 4 vCPUs (AMD EPYC)."]}}